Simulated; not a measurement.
{"material": "amorphous SiO₂/largely crystalline HfO₂ with an oxide layer of 75% Ac and 25% Eu", "family": "dipole layers between amorphous silica and largely crystalline hafnia", "design": {"dopant": "Eu", "codopant": "Ac", "share": 75}, "added_cations_1e14_per_cm2": {"Ac": 5.44, "Eu": 1.81}, "method": "Learned potentials made this structure. NEP89 quenched the two films, and PET-MAD relaxed them, and then, with every mass set to 25 u, melted the middle of the stack at 5000 K, held it at 3200 K for 4.5 ps, cooled it to 1400 K in 9 ps and then to 100 K, and relaxed it. r²SCAN in VASP at 420 eV (PAW, Γ point, dipole correction) then relaxed it for up to 12 steps, towards 0.12 eV/Å. Atoms tagged 0 stayed where the potentials put them, and those tagged 2 moved as one body. A threshold shift is the vacuum step of a blank, which is the same stack with a layer of HfO₂, less this stack's. The learned potential is poor for open 4f shells, so it melted Y in place of Eu, and only the DFT relaxation tells the two apart. There Eu is trivalent, with its 4f electrons held in the core, so their levels are left out of the gap. Our DFT code has no PAW file of Eu, Gd or Yb with 4f in the core, so VASP calculated these cells. The undoped ones are our DFT code's.", "check_against_measurements": "This method missed its check: for six elements, differences between mean shifts were 0.32 V off, where 0.25 was allowed and predicting no change gives 0.44. That supports a large change's direction, and not its size. The other quantities are unchecked. No measured shift was compared for Ac. No measured shift was compared for Eu.", "limits": "There is no silicon channel, gate metal or fixed charge, and the layer was put at the interface by hand. The potentials have no explicit long-range electrostatics. PET-MAD's energies favour large dipoles more than r²SCAN's do, so it probably exaggerates differences between layers. The slab's free faces can set its gap. The melt's height is fixed by an assumed volume for each oxide, which the added thickness mostly repeats.", "note": "This is one small glass. Its step scatters from glass to glass by 0.6 to 1.2 V, depending on the layer, so only the mean of many is a prediction. A state's shares are of its weight inside VASP's PAW spheres, and another division would give other shares.", "zero_of_the_shifts": "The blank only adds HfO₂ to HfO₂, which should shift nothing, yet its vacuum step lies 0.26 ± 0.05 V from that of the stack with no layer, for an unknown cause. So the zero of these shifts is unsure by about that much, and those from the blank were mostly more negative than the measured ones.", "threshold_shift_of_all_cells_V": {"mean": -0.591, "standard_error": 0.068, "cells": 127, "mean_from_the_stack_with_no_layer": -0.326}, "r2SCAN": {"vacuum_step_hafnia_less_silica_eV": 0.004, "slab_gap_eV": 3.976, "highest_filled_state_shares": {"Si": 0.0, "O": 0.95, "Hf": 0.05, "Ac": 0.0, "Eu": 0.0}, "lowest_empty_state_shares": {"Si": 0.14, "O": 0.41, "Hf": 0.13, "Ac": 0.21, "Eu": 0.1}, "threshold_shift_V": -1.62, "largest_force_left_eV_per_angstrom": 0.129, "dopants": {"Ac": {"effective_coordination_number": 5.78, "oxygen_bond_angstrom": 2.555, "share_of_its_oxygens_on_Si": 0.35, "share_of_its_oxygens_on_Hf": 0.74}, "Eu": {"effective_coordination_number": 5.33, "oxygen_bond_angstrom": 2.321, "share_of_its_oxygens_on_Si": 0.25, "share_of_its_oxygens_on_Hf": 0.75}}, "Si_O_Si_bridges": 43, "oxygens_on_one_Si": 10, "O_O_bonds": 0}, "structure_from_the_learned_potentials": {"cell_angstrom": [10.5, 10.5, 30.0], "elements": "Si O Si O O O O O O Si O O O O Si Si O Si O Si O O O O Si O Si Si O O Si O O Si Si Si O O O Si O Si O O O Si Si Si Si O O O O O O O O O O O Si Si O O Si O O Si O O O O Hf O O O O O O O O O O O Hf Hf Hf O Hf O O O O O Hf Hf O O Hf O Hf O O O Hf O O O O Hf Hf O O Hf O O O O Hf Hf O O Hf Hf O O Hf O O Hf O O O Hf Hf O O O Hf O Hf O Hf O Ac O Eu Ac O O O Eu O O O O Ac O O O Ac Ac Ac O", "tags": "11101010110010101110000110000110000010011010110111100110111000100001110011112122211211121222111221212222121122212221211121121112211112211221222211111111111111111111", "positions_angstrom": [[2.839, 9.727, 11.758], [8.274, 5.335, 15.541], [4.166, 7.566, 13.616], [9.895, 1.526, 6.419], [5.665, 0.284, 14.98], [2.95, 8.216, 5.697], [1.446, 10.334, 12.206], [3.954, 6.67, 9.121], [6.372, 9.389, 12.97], [8.486, 1.592, 10.674], [7.539, 0.433, 5.65], [5.524, 9.154, 5.622], [1.115, 6.881, 12.239], [8.316, 4.594, 8.062], [6.224, 8.213, 11.776], [4.426, 3.384, 8.945], [5.054, 8.134, 14.908], [7.27, 4.243, 9.227], [1.935, 2.302, 10.786], [0.412, 2.685, 6.962], [1.203, 8.597, 7.608], [1.874, 0.763, 8.586], [1.94, 2.366, 6.545], [7.151, 5.415, 10.323], [8.121, 6.043, 11.433], [10.326, 4.081, 6.397], [7.068, 9.426, 6.092], [8.041, 10.284, 8.691], [0.317, 2.795, 8.591], [5.56, 8.567, 10.327], [8.446, 4.524, 14.105], [9.375, 7.399, 7.642], [2.1, 6.208, 7.191], [9.219, 7.242, 6.025], [4.06, 9.236, 6.351], [2.875, 1.327, 7.396], [7.436, 3.296, 14.538], [3.12, 4.274, 8.616], [8.546, 5.795, 5.7], [6.246, 9.268, 14.671], [7.704, 7.609, 11.576], [1.636, 7.568, 6.418], [9.635, 5.835, 10.968], [5.764, 4.244, 8.591], [7.756, 2.911, 10.054], [3.425, 2.104, 11.451], [8.265, 1.59, 6.527], [4.206, 8.266, 9.411], [0.5, 6.73, 10.773], [4.519, 2.883, 10.499], [7.78, 0.138, 10.255], [0.289, 7.352, 5.492], [3.415, 0.221, 6.352], [8.319, 1.736, 12.254], [3.003, 8.829, 10.386], [9.588, 9.929, 8.356], [9.993, 4.174, 13.764], [3.879, 0.511, 11.466], [10.114, 1.342, 10.473], [7.849, 1.303, 8.106], [10.303, 8.498, 8.405], [2.657, 5.803, 8.666], [1.48, 5.917, 9.763], [7.112, 9.356, 7.724], [8.732, 4.411, 6.518], [4.313, 8.902, 7.902], [8.168, 8.371, 5.49], [0.961, 1.724, 9.595], [7.804, 5.33, 12.857], [0.029, 8.074, 9.955], [4.19, 2.051, 8.042], [7.878, 3.098, 6.026], [1.392, 5.764, 17.33], [0.157, 6.636, 18.656], [8.749, 8.555, 19.274], [7.581, 3.144, 20.102], [0.852, 4.283, 24.509], [4.362, 0.636, 20.911], [4.354, 4.283, 24.509], [0.853, 9.532, 24.509], [9.605, 1.874, 22.499], [3.79, 10.441, 17.113], [2.584, 1.934, 18.793], [7.853, 9.531, 24.508], [5.348, 1.274, 16.818], [2.061, 2.599, 16.805], [5.983, 1.832, 20.423], [4.355, 9.532, 24.509], [2.253, 3.659, 19.855], [6.104, 9.849, 22.689], [6.102, 1.876, 22.5], [9.605, 9.848, 22.688], [9.776, 2.717, 16.389], [7.876, 5.808, 20.735], [9.767, 5.272, 19.985], [2.603, 8.381, 24.08], [4.35, 7.091, 24.447], [10.24, 9.479, 17.075], [9.604, 3.132, 24.082], [9.518, 0.955, 18.6], [4.354, 5.716, 22.979], [7.856, 4.282, 24.51], [7.856, 7.09, 24.449], [4.355, 1.842, 24.456], [10.359, 9.706, 19.189], [2.603, 4.601, 22.691], [4.723, 5.979, 20.763], [3.079, 5.166, 18.745], [9.605, 4.596, 22.687], [6.104, 3.131, 24.082], [9.605, 8.381, 24.08], [1.309, 1.09, 15.761], [0.854, 7.09, 24.453], [4.355, 0.47, 22.983], [2.598, 7.127, 22.495], [2.864, 7.132, 17.228], [0.855, 1.841, 24.455], [7.399, 1.61, 16.727], [8.047, 3.667, 16.822], [9.298, 0.793, 16.435], [2.606, 1.879, 22.501], [5.574, 0.771, 18.721], [9.33, 1.856, 20.407], [2.604, 3.133, 24.084], [0.342, 0.434, 20.749], [1.12, 3.873, 18.152], [3.545, 10.443, 19.181], [6.105, 4.599, 22.691], [6.105, 7.125, 22.497], [6.219, 4.884, 19.701], [7.712, 0.564, 20.864], [0.1, 3.409, 20.332], [4.784, 3.411, 20.11], [7.855, 0.466, 22.982], [0.853, 5.718, 22.979], [9.309, 0.357, 14.557], [4.071, 2.717, 16.381], [7.854, 1.84, 24.451], [0.855, 0.469, 22.982], [8.821, 4.858, 18.232], [7.856, 5.716, 22.98], [9.607, 7.124, 22.497], [6.104, 8.382, 24.079], [2.605, 9.853, 22.692], [0.212, 1.562, 13.304], [3.306, 6.415, 14.28], [1.194, 5.664, 14.031], [6.601, 8.295, 20.372], [6.21, 3.995, 17.703], [7.44, 8.878, 15.628], [3.654, 2.622, 12.935], [2.93, 7.059, 20.08], [1.173, 5.603, 20.784], [6.255, 6.547, 18.43], [2.026, 4.424, 15.813], [1.84, 9.296, 18.91], [8.686, 7.351, 17.06], [5.229, 7.114, 12.475], [0.489, 6.795, 15.772], [4.351, 8.69, 19.684], [1.97, 9.134, 16.115], [6.096, 1.853, 13.163], [4.665, 5.602, 16.653], [3.369, 8.882, 13.084]]}, "structure_after_r2SCAN": {"cell_angstrom": [10.5, 10.5, 30.0], "elements": "Si O Si O O O O O O Si O O O O Si Si O Si O Si O O O O Si O Si Si O O Si O O Si Si Si O O O Si O Si O O O Si Si Si Si O O O O O O O O O O O Si Si O O Si O O Si O O O O Hf O O O O O O O O O O O Hf Hf Hf O Hf O O O O O Hf Hf O O Hf O Hf O O O Hf O O O O Hf Hf O O Hf O O O O Hf Hf O O Hf Hf O O Hf O O Hf O O O Hf Hf O O O Hf O Hf O Hf O Ac O Eu Ac O O O Eu O O O O Ac O O O Ac Ac Ac O", "tags": "11101010110010101110000110000110000010011010110111100110111000100001110011112122211211121222111221212222121122212221211121121112211112211221222211111111111111111111", "positions_angstrom": [[2.825, 9.715, 11.696], [8.337, 5.103, 15.455], [4.187, 7.519, 13.515], [9.895, 1.526, 6.419], [5.678, 0.245, 14.933], [2.95, 8.216, 5.697], [1.425, 10.338, 12.032], [3.954, 6.67, 9.121], [6.379, 9.388, 12.908], [8.478, 1.585, 10.672], [7.539, 0.433, 5.65], [5.524, 9.154, 5.622], [1.192, 6.899, 12.175], [8.316, 4.594, 8.062], [6.255, 8.222, 11.722], [4.426, 3.384, 8.945], [5.052, 8.114, 14.796], [7.27, 4.241, 9.23], [1.902, 2.33, 10.744], [0.412, 2.685, 6.962], [1.203, 8.597, 7.608], [1.874, 0.763, 8.586], [1.94, 2.366, 6.545], [7.17, 5.436, 10.292], [8.129, 6.057, 11.42], [10.326, 4.081, 6.397], [7.068, 9.426, 6.092], [8.041, 10.284, 8.691], [0.317, 2.795, 8.591], [5.597, 8.58, 10.267], [8.397, 4.387, 13.975], [9.375, 7.399, 7.642], [2.1, 6.208, 7.191], [9.219, 7.242, 6.025], [4.06, 9.236, 6.351], [2.875, 1.327, 7.396], [7.318, 3.208, 14.388], [3.12, 4.274, 8.616], [8.546, 5.795, 5.7], [6.256, 9.241, 14.624], [7.737, 7.628, 11.523], [1.636, 7.568, 6.418], [9.651, 5.842, 10.979], [5.764, 4.244, 8.591], [7.738, 2.905, 10.042], [3.362, 2.111, 11.432], [8.265, 1.59, 6.527], [4.229, 8.26, 9.399], [0.507, 6.741, 10.756], [4.492, 2.88, 10.495], [7.75, 0.135, 10.243], [0.289, 7.352, 5.492], [3.415, 0.221, 6.352], [8.304, 1.739, 12.238], [3.019, 8.832, 10.325], [9.588, 9.929, 8.356], [9.917, 4.032, 13.543], [3.866, 0.523, 11.44], [10.08, 1.311, 10.418], [7.849, 1.303, 8.106], [10.303, 8.498, 8.405], [2.657, 5.803, 8.666], [1.452, 5.913, 9.72], [7.112, 9.356, 7.724], [8.732, 4.411, 6.518], [4.313, 8.902, 7.902], [8.168, 8.371, 5.49], [0.936, 1.703, 9.594], [7.77, 5.354, 12.832], [0.022, 8.08, 9.944], [4.19, 2.051, 8.042], [7.878, 3.098, 6.026], [1.4, 5.456, 17.152], [0.133, 6.289, 18.465], [8.827, 8.282, 19.089], [7.686, 2.825, 19.926], [0.919, 3.997, 24.271], [4.457, 0.345, 20.703], [4.42, 3.998, 24.271], [0.92, 9.247, 24.272], [9.672, 1.588, 22.262], [3.815, 10.415, 16.948], [2.619, 1.692, 18.66], [7.92, 9.246, 24.271], [5.467, 1.29, 16.767], [2.111, 2.314, 16.682], [6.079, 1.539, 20.222], [4.421, 9.246, 24.271], [2.17, 3.381, 19.685], [6.171, 9.563, 22.452], [6.169, 1.59, 22.262], [9.671, 9.563, 22.451], [9.776, 2.425, 16.008], [7.909, 5.522, 20.535], [9.776, 4.97, 19.798], [2.669, 8.096, 23.842], [4.417, 6.806, 24.209], [10.288, 9.174, 16.898], [9.671, 2.846, 23.844], [9.64, 0.702, 18.38], [4.421, 5.431, 22.741], [7.922, 3.997, 24.272], [7.923, 6.804, 24.212], [4.422, 1.556, 24.218], [10.433, 9.433, 18.975], [2.67, 4.315, 22.453], [4.824, 5.709, 20.514], [3.069, 4.77, 18.53], [9.671, 4.31, 22.449], [6.171, 2.846, 23.845], [9.671, 8.095, 23.843], [1.293, 0.819, 15.682], [0.92, 6.804, 24.216], [4.422, 0.184, 22.746], [2.665, 6.842, 22.258], [2.877, 6.808, 17.133], [0.921, 1.556, 24.217], [7.515, 1.31, 16.56], [8.112, 3.349, 16.622], [9.351, 0.462, 16.231], [2.672, 1.594, 22.263], [5.676, 0.482, 18.545], [9.383, 1.55, 20.186], [2.67, 2.848, 23.846], [0.412, 0.142, 20.54], [1.06, 3.568, 17.953], [3.63, 10.213, 18.961], [6.172, 4.314, 22.453], [6.171, 6.839, 22.26], [6.311, 4.566, 19.486], [7.797, 0.26, 20.65], [0.123, 3.11, 20.146], [4.944, 3.119, 19.91], [7.922, 0.181, 22.744], [0.92, 5.433, 22.742], [9.357, 0.055, 14.367], [4.045, 2.584, 16.177], [7.92, 1.554, 24.214], [0.922, 0.183, 22.745], [8.759, 4.488, 18.11], [7.923, 5.43, 22.742], [9.674, 6.839, 22.26], [6.17, 8.096, 23.842], [2.672, 9.567, 22.454], [0.187, 1.507, 13.318], [3.358, 6.325, 14.156], [1.235, 5.449, 13.864], [6.633, 8.04, 20.155], [6.198, 3.371, 17.428], [7.461, 8.818, 15.556], [3.529, 2.643, 12.91], [3.006, 6.776, 19.759], [1.196, 5.284, 20.576], [6.252, 6.058, 18.109], [2.031, 4.161, 15.647], [1.917, 9.064, 18.69], [8.721, 7.121, 16.869], [5.252, 7.095, 12.363], [0.518, 6.525, 15.63], [4.437, 8.444, 19.362], [2.09, 8.894, 16.024], [6.017, 1.688, 13.034], [4.637, 5.154, 16.411], [3.356, 8.832, 12.993]]}, "run_times": ["melt and quench of 2 cells with the learned potential PET-MAD, 64 runs (164 atoms): 3,180 to 7,196 s each on 4 vCPUs (AMD EPYC).", "r²SCAN relaxation in VASP, 128 runs (164 atoms): 1,221 to 12,076 s each on 16 vCPUs (AMD EPYC, Intel Xeon).", "HSE06 single point in VASP, 4 runs (164 atoms): 1,514 to 2,201 s each on 16 vCPUs (AMD EPYC)."]}